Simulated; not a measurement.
{"formula": "CrF3", "space_group": "R-3c", "property": "refractive index and optical absorption", "method": {"name": "r²SCAN+U by independent particles, moved to HSE06's gap, without excitons, local fields, phonons or spin–orbit coupling", "program": "dft", "known_error": "We have no test on magnets, and in our tests on 54 other crystals with direct gaps over 1.2 eV, it missed the refractive index measured below the gap by 3% on average."}, "notes": ["In a magnet one shift for all transitions is crude, and those within an ion's own shell, which colour many such crystals, are missing.", "The onsets share the error of HSE06's gap. In our tests on 44 magnetic insulators of 3d metals, HSE06 missed the measured gap, mostly an edge of absorption, by 0.7 eV on average, and was usually too wide.", "Coordinates of k are in the reciprocal axes of the conventional cell.", "The remaining notes are on the crystal's structure and ground state.", "In our tests on five chlorides and bromides, the gap in r²SCAN with a U was up to 1.5 eV too narrow. We have tested no fluoride, whose gap may be several eV too narrow.", "r²SCAN+U can choose the wrong magnetic order, or give one to a crystal that really has none."], "caution": "The crystal's structure or ground state is in some doubt; see the notes after the results.", "structure": {"cell": {"a": 4.918, "c": 13.295}, "sites": [["Cr", "6b", 0, 0, 0], ["F", "18e", 0.3688, 0, 0.25]], "relaxed_in": "r²SCAN+U (U = 1 eV on Cr)", "starting_structure": "a measured one from the Crystallography Open Database"}, "values": {"refractive_index_at_long_wavelengths": 1.6, "electronic_permittivity": 2.55, "refractive_index_at_589_nm": 1.61, "refractive_index_at_589_nm_by_polarisation": {"across c": 1.61, "along c": 1.62}, "birefringence_at_long_wavelengths": 0.013, "birefringence_at_589_nm": 0.014, "abbe_number": 53, "onset_of_direct_absorption_at_1_per_μm_eV": 5.45, "onset_above_band_gap_eV": 0.14, "onset_of_direct_absorption_at_10_per_μm_eV": 6.84, "direct_absorption_at_589_nm_per_μm": 0, "efficiency_of_an_ideal_solar_cell_0.5_μm_thick_by_direct_absorption_percent": 0.0}, "measured": ["Measured: refractive index 1.568 (at 589 nm, middle principal value).", "Measured: refractive index 1.568 (at 589 nm, in the basal plane).", "Measured: refractive index 1.582 (at 589 nm, along c).", "Measured: refractive index 1.582 (at 589 nm, greatest principal value)."], "ground_state": {"method": "r²SCAN+U", "program": "dft", "energy_above_hull_meV_per_atom": 0, "magnetic_order": "antiferromagnetic"}, "notes_on_the_results": {"notes": ["Every transition is moved up by 1.75 eV, which makes the least direct gap 5.31 eV, as in HSE06. That is also its band gap.", "The transition across r²SCAN+U's least direct gap, at the zone-boundary point k = (0, 0.5, 1), is forbidden or nearly so: its Kane energy 2|p|²/m is under 0.01 eV. No transition at that point up to 3.0 eV higher has a mean Kane energy of 1 eV.", "Some polarisation reaches 1 per μm at 5.40 eV, and at 5.49 eV all of them do, a spread of 0.09 eV. By axis, it is first reached at 5.49 eV across c and 5.40 eV along c.", "Up to 12 eV, the mean ε₂, smoothed, has 5 peaks, of which the lowest in energy and the most prominent are 0.29 at 5.9 eV, 1.9 at 7.0 eV, 2.0 at 8.4 eV and 5.3 at 10.0 eV.", "The remaining notes are on the crystal's structure and ground state.", "In rougher runs, whose k-points may differ, another magnetic order has nearly the lowest one's energy, and a gap in r²SCAN+U that is about 0.5 eV narrower."]}, "run_times": {"this_property": ["HSE06 single point with band energies (8 atoms, 4×4×4 k-mesh, bands at 1 k-point, spin-polarised): 38 s on 16 vCPUs (AMD EPYC).", "r²SCAN+U single point with independent-particle optics, 2 runs (8 atoms, 432 k-points, spin-polarised): 45 s (1 k-point for the optics, 24 empty bands) and 5.7 min (32 empty bands) on 4 vCPUs (Intel Xeon).", "Together these used 36 vCPU-minutes."]}}